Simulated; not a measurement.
{"formula": "ZrFeIn5", "space_group": "P4/mmm", "property": "orbital make-up of the electronic states", "method": {"name": "r²SCAN, with Löwdin's projections of the states", "program": "our DFT code", "known_error": "In our tests on 61 crystals, our DFT code and VASP agreed within 0.05 eV on a centre and 1 point on a share nine times in ten, but another choice of orbitals often changes a share by 10 to 60% of itself, and typically moves a centre by 0.1 eV, or by 0.3 for an early metal's d and 0.7 for a metal's p."}, "notes": ["Our DFT code projects the states on free atoms' orbitals, made orthogonal by Löwdin's method, and our own script averages over energy, so counts and shares are approximate.", "A shell's centre is the mean energy of the middle 80% of its filled states, over all its element's atoms, and its marks are the means around their 10% and 90% points. Its count includes its share of the bonds, so a formally empty shell has one too.", "Energies are from the Fermi level, and states are counted down to −12 eV, or −17 for Zr 4d, In 5s and In 5p. A shell may have gaps between its marks, so its centre is a mean and needn't be a level. Weight in a distant band can pull a mark far out, and the centre too.", "Densities of states are of both spins, and are converged to about 5%, except beside narrow peaks and in dips. Those at the Fermi level are averaged over about 0.1 eV, so beside a steep edge they take in its tail.", "The rest of the states lies in shells that aren't named, such as most elements' outer s, or in no orbital, as between the atoms. Most metals' empty p shells aren't projected on, so their neighbours' counts and shares take in part of that weight.", "These states are calculated without spin–orbit coupling, which would split In 5p.", "The remaining notes are on the crystal's structure and ground state.", "r²SCAN puts the magnetic metals Cr, Fe and Co too low in energy beside many of their compounds, so one that has been made can seem unstable, most of all where that element is among its competing phases.", "r²SCAN can give a metal moments that are too large, or that the real one lacks, and can choose the wrong order."], "structure": {"cell": {"a": 4.492, "c": 7.445}, "sites": [["Zr", "1a", 0, 0, 0], ["Fe", "1b", 0, 0, 0.5], ["In", "1c", 0.5, 0.5, 0], ["In", "4i", 0, 0.5, 0.2991]], "relaxed_in": "r²SCAN", "starting_structure": "a guess, made by putting other elements into a known structure and scaling its cell"}, "values": {"filled_shells": {"Zr 4d": {"electrons_per_atom": 3.3, "centre_eV": -2.29, "lower_mark_eV": -5.7, "upper_mark_eV": -0.5}, "Fe 3d": {"electrons_per_atom": 6.8, "centre_eV": -2.56, "lower_mark_eV": -3.9, "upper_mark_eV": -0.8}, "In 5s": {"electrons_per_atom": 1.1, "centre_eV": -6.22, "lower_mark_eV": -9.3, "upper_mark_eV": -2.5}, "In 5p": {"electrons_per_atom": 2.1, "centre_eV": -3.8, "lower_mark_eV": -8.0, "upper_mark_eV": -1.1}}, "states_at_the_fermi_level_per_eV_per_atom": 0.41, "mean_states_per_eV_per_atom_in_ranges_from_the_fermi_level": {"−1.5 to 0 eV": 0.48, "−0.3 to 0 eV": 0.32, "0 to 0.3 eV": 0.52, "0 to 1.5 eV": 0.7}, "shares_at_the_fermi_level_percent": {"In 5p": 35, "Fe 3d": 28, "Zr 4d": 25, "In 5s": 7, "the rest": 5}, "states_at_the_fermi_level_per_eV_per_atom_of_its_element": {"Zr 4d": 0.73, "Fe 3d": 0.82, "In 5s": 0.039, "In 5p": 0.2}}, "ground_state": {"method": "r²SCAN", "program": "our DFT code", "energy_above_hull_meV_per_atom": 86, "magnetic_order": "antiferromagnetic"}, "notes_on_the_results": {"notes": ["Within 1.5 eV of the Fermi level the density of states, per eV and atom and averaged over about 0.1 eV, is highest (0.83) at the upper end of that range. Within 1.5 eV of the Fermi level it is lowest (0.23) at −0.30 eV."]}, "run_times": {"this_property": ["Our DFT code, r²SCAN single point with density of states (14 atoms, 6×6×6 k-mesh, 11×11×11 k-mesh for the density of states, spin-polarised): 45 s on 16 vCPUs (AMD EPYC)."]}}